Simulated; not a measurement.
{"material": "amorphous Ti₃₆Si₃₄Nb₃₀ oxide", "family": "optical oxide films and glasses", "design": {"base": "Nb", "second": "Si", "second_percent": 34, "third": "Ti", "third_percent": 36, "fourth": null, "fourth_percent": 0}, "nominal_atomic_percent": {"Nb": 9.52, "O": 68.25, "Si": 10.79, "Ti": 11.43}, "method": "One cell of this glass, which learned potentials quenched from the melt and DFT then relaxed. One cell's values scatter about the glass's. Springs kept the hot anions from pairing. So fast a quench leaves more disorder than a real glass has, and the composition may really crystallise or unmix. VASP then calculated the cells in r²SCAN+rVV10 at one k-point, without spin. A cell counts as relaxed if no force is over 0.15 eV/Å. A learned potential proposes how the ions follow a strain or a field, and directions in which it slides are pinned. That can leave one cell's modulus a fifth too high. The moduli are Voigt's averages, an upper bound. Neighbours are counted within 1.32 times the cation's usual distance to its three nearest anions, and their means are over the cations. The mean bond length averages each kind of bond's median. The formation energy is from the elements' crystals and molecules, whose runs had their own cutoff and k-meshes, with no correction. The electrons' responses are plain r²SCAN's. The spectrum is of independent electrons on a finer mesh, with the empty bands raised by HSE06's shift. Tauc's line is fitted where α is 30,000 to 200,000 per cm, and no gap is given where it ends well below the cells' lowest transitions. The index is at 633 nm, from ε∞ in a finite field, with that spectrum's dispersion.", "check_against_measurements": {"summary": "Against measurements on dense films and bulk glasses of oxides and oxynitrides, this method's mean error, and its root-mean-square error in a change, were: density 1% low and 5% (45 cases); Young's modulus 18% low and 21% (29 cases); index 1% high and 3% (34 cases); dielectric constant κ 3% low and 37% (76 cases); Tauc gap 13% low and 23% (31 cases, and 1 with no value). Over amorphous materials of all sorts, they were 1% high and 2% for 50 bond lengths, and 1% high and 13% for 53 coordination numbers. No formation energy or thermal conductivity was compared.", "properties": {"density": {"bar": "met", "least_change_taken_as_resolved": "12%"}, "Young's modulus": {"bar": "missed, with an error in a change of 21% (23% among films), against a bar of 11% and 64% for predicting no change", "least_change_taken_as_resolved": "26%"}, "refractive index": {"bar": "missed, with an error in a change of 4.1% among films, against a bar of 3.5% and 19% for predicting no change", "least_change_taken_as_resolved": "7%"}, "dielectric constant κ": {"bar": "missed, with an error in a change of 37% (45% among films), against a bar of 15% and 90% for predicting no change", "least_change_taken_as_resolved": "57%"}, "Tauc gap": {"bar": "missed, with an error in a change of 23%, against a bar of 9% and 39% for predicting no change", "least_change_taken_as_resolved": "26%"}, "mean bond length": {"bar": "missed, with an error in a change of 2.7% among films, against a bar of 2% and 22% for predicting no change", "least_change_taken_as_resolved": "4%"}, "mean coordination number": {"bar": "missed, with an error in a change of 13% (15% among films), against a bar of 10% and 69% for predicting no change", "least_change_taken_as_resolved": "17%"}}}, "atoms_in_the_cell": {"Nb": 10, "O": 71, "Si": 11, "Ti": 12}, "density_g_per_cm3": 3.385, "youngs_modulus_gpa": 83.846, "mean_coordination": 4.818, "mean_bond_length_angstrom": 1.83, "formation_energy_ev_per_atom": -3.009, "static_dielectric_constant": 14.532, "refractive_index": 1.968, "tauc_gap_ev": 4.477, "bulk_modulus_gpa": 51.099, "shear_modulus_gpa": 34.18, "electronic_dielectric_constant": 3.704, "hse06_gap_between_levels_at_gamma_ev": 4.506, "failures": [], "structure_from_the_learned_potential": {"cubic_cell_side_angstrom": 11.281, "positions_angstrom": {"Nb": [[3.636, 3.936, 7.73], [5.482, 10.483, 0.147], [5.801, 6.01, 5.684], [9.381, 2.226, 8.659], [3.074, 0.506, 6.235], [5.752, 0.123, 3.785], [8.238, 8.756, 4.388], [7.688, 1.29, 0.606], [0.516, 0.765, 10.143], [1.092, 4.587, 3.555]], "O": [[6.084, 4.651, 3.968], [4.181, 11.242, 4.865], [0.185, 2.828, 2.514], [5.301, 8.652, 0.658], [1.836, 4.494, 7.607], [5.47, 4.022, 1.535], [10.095, 9.556, 1.549], [2.311, 3.987, 10.766], [1.418, 0.677, 5.48], [1.16, 3.263, 4.79], [8.894, 8.582, 6.162], [11.252, 6.405, 7.226], [5.304, 10.354, 9.602], [2.439, 8.59, 4.791], [1.488, 6.387, 9.394], [6.523, 9.844, 4.376], [4.854, 11.068, 2.115], [7.456, 10.537, 0.707], [1.73, 6.043, 4.571], [7.186, 6.887, 4.778], [10.108, 4.577, 0.777], [4.457, 4.544, 6.247], [4.055, 5.554, 8.738], [7.877, 5.349, 2.242], [8.047, 8.276, 10.604], [10.615, 8.59, 8.505], [8.287, 1.516, 10.091], [9.281, 5.701, 5.997], [9.515, 7.054, 1.117], [8.374, 3.684, 4.705], [2.573, 1.581, 2.879], [5.483, 7.132, 7.183], [3.56, 2.035, 0.611], [9.523, 0.828, 1.566], [8.465, 2.123, 7.092], [5.543, 6.558, 2.118], [6.89, 4.729, 6.79], [9.489, 4.025, 8.333], [7.949, 5.632, 10.855], [6.047, 6.917, 9.69], [2.72, 4.308, 2.557], [3.813, 8.19, 9.069], [1.197, 0.447, 0.635], [7.575, 8.411, 2.448], [10.796, 2.266, 10.787], [1.482, 10.124, 9.394], [9.487, 7.435, 3.85], [4.281, 2.993, 9.33], [10.562, 5.143, 3.452], [8.313, 2.955, 1.166], [2.373, 10.3, 2.715], [2.475, 6.971, 6.917], [7.088, 1.293, 2.765], [10.996, 1.322, 8.398], [6.513, 1.42, 5.193], [3.397, 7.958, 2.405], [2.235, 1.509, 9.668], [3.47, 10.539, 11.227], [3.334, 10.574, 7.61], [9.071, 10.352, 3.749], [5.917, 1.152, 0.124], [4.926, 2.335, 3.532], [8.452, 6.791, 8.483], [10.516, 10.603, 10.221], [4.243, 6.74, 4.874], [3.513, 2.151, 6.87], [0.437, 8.351, 10.986], [0.994, 6.129, 1.111], [0.024, 0.189, 3.27], [0.799, 8.249, 2.804], [3.657, 6.589, 0.211]], "Si": [[3.151, 2.628, 10.422], [2.265, 8.786, 3.185], [2.731, 7.081, 5.327], [1.412, 6.081, 7.805], [0.087, 9.301, 9.722], [4.465, 7.439, 1.33], [7.634, 6.906, 9.871], [8.857, 5.568, 0.898], [10.025, 10.878, 2.529], [4.821, 6.968, 8.666], [6.21, 5.154, 2.419]], "Ti": [[8.396, 8.864, 1.018], [1.052, 1.565, 3.815], [9.733, 7.42, 7.382], [10.218, 2.806, 1.179], [2.786, 0.224, 1.471], [3.454, 9.913, 9.304], [9.01, 5.703, 4.21], [2.121, 5.771, 10.988], [8.49, 4.055, 6.602], [6.828, 2.685, 4.05], [11.28, 7.675, 1.305], [4.0, 3.051, 2.193]]}}, "structure_relaxed_by_dft": {"cubic_cell_side_angstrom": 11.309, "positions_angstrom": {"Nb": [[3.656, 3.947, 7.765], [5.492, 10.522, 0.186], [5.81, 6.025, 5.699], [9.396, 2.248, 8.694], [3.09, 0.511, 6.266], [5.764, 0.134, 3.781], [8.243, 8.778, 4.407], [7.713, 1.305, 0.625], [0.515, 0.757, 10.151], [1.1, 4.594, 3.531]], "O": [[6.109, 4.68, 3.982], [4.218, 11.305, 4.9], [0.212, 2.846, 2.493], [5.306, 8.681, 0.676], [1.852, 4.496, 7.63], [5.504, 4.015, 1.55], [10.124, 9.59, 1.541], [2.317, 3.984, 10.794], [1.45, 0.68, 5.476], [1.169, 3.277, 4.776], [8.947, 8.594, 6.161], [11.272, 6.396, 7.255], [5.295, 10.407, 9.656], [2.436, 8.593, 4.793], [1.497, 6.399, 9.418], [6.543, 9.886, 4.38], [4.854, 11.096, 2.121], [7.465, 10.562, 0.712], [1.738, 6.038, 4.559], [7.194, 6.94, 4.798], [10.127, 4.58, 0.774], [4.486, 4.564, 6.288], [4.056, 5.571, 8.776], [7.899, 5.364, 2.243], [8.067, 8.294, 10.64], [10.649, 8.61, 8.522], [8.301, 1.549, 10.132], [9.306, 5.716, 5.994], [9.545, 7.067, 1.123], [8.388, 3.683, 4.721], [2.583, 1.58, 2.881], [5.479, 7.138, 7.201], [3.57, 2.024, 0.615], [9.545, 0.836, 1.57], [8.48, 2.147, 7.121], [5.552, 6.565, 2.118], [6.919, 4.761, 6.815], [9.506, 4.052, 8.352], [7.969, 5.656, 10.884], [6.066, 6.941, 9.707], [2.739, 4.313, 2.539], [3.822, 8.218, 9.096], [1.168, 0.466, 0.647], [7.599, 8.425, 2.455], [10.825, 2.278, 10.804], [1.473, 10.168, 9.437], [9.512, 7.458, 3.849], [4.3, 2.997, 9.371], [10.586, 5.152, 3.445], [8.341, 2.959, 1.205], [2.37, 10.321, 2.725], [2.465, 6.975, 6.921], [7.109, 1.278, 2.779], [11.015, 1.341, 8.428], [6.539, 1.445, 5.202], [3.393, 7.971, 2.403], [2.251, 1.493, 9.698], [3.463, 10.552, 11.274], [3.336, 10.598, 7.644], [9.096, 10.367, 3.747], [5.931, 1.155, 0.161], [4.937, 2.332, 3.54], [8.476, 6.809, 8.504], [10.531, 10.63, 10.243], [4.249, 6.742, 4.884], [3.513, 2.159, 6.897], [0.432, 8.369, 11.009], [1.005, 6.135, 1.098], [0.029, 0.196, 3.27], [0.794, 8.265, 2.798], [3.676, 6.599, 0.208]], "Si": [[3.16, 2.622, 10.451], [2.262, 8.802, 3.187], [2.728, 7.082, 5.329], [1.417, 6.08, 7.826], [0.083, 9.326, 9.747], [4.474, 7.456, 1.333], [7.655, 6.928, 9.894], [8.882, 5.583, 0.899], [10.053, 10.907, 2.531], [4.827, 6.988, 8.694], [6.231, 5.167, 2.425]], "Ti": [[8.423, 8.896, 1.023], [1.064, 1.568, 3.822], [9.766, 7.435, 7.404], [10.26, 2.805, 1.171], [2.754, 0.221, 1.464], [3.469, 9.948, 9.343], [9.043, 5.739, 4.206], [2.143, 5.776, 11.004], [8.512, 4.075, 6.621], [6.857, 2.695, 4.054], [0.007, 7.673, 1.298], [4.017, 3.049, 2.194]]}}, "run_times": ["melt and quench on the learned potential PET-MAD-S 1.6 (with VASP's single points, to correct its pressure), 6 runs (101 to 104 atoms): 5,578 to 11,162 s each on 4 vCPUs (AMD EPYC).", "r²SCAN+rVV10 relaxation in VASP, 6 runs (101 to 104 atoms): 428 to 1,501 s each on 16 vCPUs (AMD EPYC, Intel Xeon).", "r²SCAN response to a field in VASP, 4 runs (101 to 104 atoms): 1,386 to 4,418 s each on 16 vCPUs (AMD EPYC, Intel Xeon).", "r²SCAN+rVV10 force constants in VASP, 4 runs (101 to 104 atoms): 600 to 1,003 s each on 16 vCPUs (AMD EPYC, Intel Xeon).", "r²SCAN+rVV10 elastic constants in VASP, 5 runs (101 to 104 atoms): 943 to 1,771 s each on 16 vCPUs (AMD EPYC, Intel Xeon).", "HSE06 levels in VASP, 4 runs (101 to 104 atoms): 236 to 378 s each on 16 vCPUs (AMD EPYC, Intel Xeon).", "r²SCAN optical spectrum in VASP, 4 runs (101 to 104 atoms): 676 to 1,191 s each on 16 vCPUs (AMD EPYC, Intel Xeon).", "r²SCAN+rVV10 elastic constants in VASP, with no result: 983 s on 16 vCPUs (AMD EPYC).", "r²SCAN response to a field in VASP (again, by damped steps, as the Born charges had missed their sum rule) (104 atoms): 2,676 s on 16 vCPUs (Intel Xeon)."]}